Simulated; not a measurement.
{"material": "amorphous SiO₂/largely crystalline HfO₂ with an oxide layer of Ge, at 3.6×10¹⁴ cations/cm²", "family": "thinner and thicker dipole layers between amorphous silica and largely crystalline hafnia", "design": {"dopant": "Ge", "codopant": null, "share": 50, "cations": 4}, "added_cations_1e14_per_cm2": {"Ge": 3.63}, "method": "Learned potentials made this structure. NEP89 quenched the two films, and PET-MAD relaxed them, and then, with every mass set to 25 u, melted the middle of the stack at 5000 K, held it at 3200 K for 4.5 ps, cooled it to 1400 K in 9 ps and then to 100 K, and relaxed it. r²SCAN at 500 eV (PAW, Γ point, dipole correction) then relaxed it for up to 12 steps, towards 0.12 eV/Å. Atoms tagged 0 stayed where the potentials put them, and those tagged 2 moved as one body. The undoped stacks' and crystalline oxides' values were calculated beforehand in the DFT code, with the same PAW files. A threshold shift is the vacuum step of a blank, which is the same stack with a layer of HfO₂, less this stack's. The blank's layer has as many cations as this one. What HSE06 adds to the blank is taken from a blank with eight. No cell was tested for whether bonds still join the silica to the hafnia.", "check_against_measurements": "At this dose the method failed its check. With La, Al and Y, mean shifts from the blank were 0.165 V off, where predicting no shift gives 0.166, though the three came out in the measured order. From the stack with no layer, which wasn't the check's zero, they were 0.05 V off. The measured values were interpolated or scaled from other doses, and the other elements and quantities are unchecked at this one. No measured shift was compared for Ge.", "limits": "There is no silicon channel, gate metal or fixed charge, and the layer was put at the interface by hand. The potentials have no explicit long-range electrostatics. PET-MAD's energies favour large dipoles more than r²SCAN's do, so it probably exaggerates differences between layers. The slab's free faces can set its gap. The melt's height is fixed by an assumed volume for each oxide, which the added thickness mostly repeats.", "note": "This is one small glass. Its step scatters from glass to glass by 0.6 to 1.2 V, depending on the layer, so only the mean of many is a prediction. A state's shares are as the DFT code divides it among the atoms, and another division would give other shares.", "zero_of_the_shifts": "The blank only adds HfO₂ to HfO₂, which should shift nothing, yet its vacuum step lies 0.21 ± 0.05 V from that of the stack with no layer, for an unknown cause. So the zero of these shifts is unsure by about that much, and those from the blank were mostly more negative than the measured ones.", "threshold_shift_of_all_cells_V": {"mean": 0.013, "standard_error": 0.075, "cells": 125, "mean_from_the_stack_with_no_layer": 0.232}, "r2SCAN": {"vacuum_step_hafnia_less_silica_eV": -1.175, "slab_gap_eV": 3.513, "highest_filled_state_shares": {"Si": 0.0, "O": 0.95, "Hf": 0.05, "Ge": 0.0}, "lowest_empty_state_shares": {"Si": 0.01, "O": 0.54, "Hf": 0.21, "Ge": 0.24}, "threshold_shift_V": -0.688, "largest_force_left_eV_per_angstrom": 0.054, "dopants": {"Ge": {"effective_coordination_number": 4.28, "oxygen_bond_angstrom": 1.793, "share_of_its_oxygens_on_Si": 0.19, "share_of_its_oxygens_on_Hf": 0.69}}, "Si_O_Si_bridges": 45, "oxygens_on_one_Si": 6, "O_O_bonds": 0}, "structure_from_the_learned_potentials": {"cell_angstrom": [10.5, 10.5, 28.0], "elements": "Si O Si O O O O O O Si O O O O Si Si O Si O Si O O O O Si O Si Si O O Si O O Si Si Si O O O Si O Si O O O Si Si Si Si O O O O O O O O O O O Si Si O O Si O O Si O O O O Hf O O O O O O O O O O O Hf Hf Hf O Hf O O O O O Hf Hf O O Hf O Hf O O O Hf O O O O Hf Hf O O Hf O O O O Hf Hf O O Hf Hf O O Hf O O Hf O O O Hf Hf O O O Hf O Hf O Hf O O O Ge O O Ge O O Ge O O Ge", "tags": "111010101100101011100001100001100000100110101101111001101110001000011100111121222112111212221112212122221211222122212111211211122111122112212222111111111111", "positions_angstrom": [[4.724, 10.241, 12.996], [10.144, 0.772, 10.159], [2.389, 8.88, 11.592], [9.895, 1.526, 6.287], [6.025, 3.178, 12.498], [2.95, 8.216, 5.565], [3.487, 9.112, 12.806], [3.954, 6.67, 8.99], [8.739, 3.39, 12.925], [0.424, 0.845, 11.602], [7.539, 0.433, 5.519], [5.524, 9.154, 5.49], [1.604, 7.462, 11.737], [8.316, 4.594, 7.931], [6.753, 9.049, 10.921], [4.426, 3.384, 8.813], [2.445, 5.929, 13.99], [7.238, 4.575, 9.127], [1.452, 2.001, 10.934], [0.412, 2.685, 6.83], [1.203, 8.597, 7.476], [1.874, 0.763, 8.455], [1.94, 2.366, 6.414], [7.391, 6.084, 9.73], [8.115, 6.43, 11.148], [10.326, 4.081, 6.265], [7.068, 9.426, 5.96], [8.041, 10.284, 8.56], [0.317, 2.795, 8.459], [5.657, 8.335, 9.998], [2.53, 4.3, 14.074], [9.375, 7.399, 7.511], [2.1, 6.208, 7.059], [9.219, 7.242, 5.893], [4.06, 9.236, 6.22], [2.875, 1.327, 7.265], [0.97, 3.681, 14.076], [3.12, 4.274, 8.485], [8.546, 5.795, 5.568], [7.439, 3.851, 12.046], [6.035, 9.755, 12.171], [1.636, 7.568, 6.287], [7.839, 7.987, 11.47], [5.764, 4.244, 8.46], [7.587, 3.6, 10.41], [4.49, 2.786, 12.038], [8.265, 1.59, 6.396], [4.263, 8.236, 9.221], [0.584, 6.848, 10.615], [4.435, 2.965, 10.408], [7.542, 10.166, 10.072], [0.289, 7.352, 5.36], [3.415, 0.221, 6.221], [9.73, 6.13, 11.132], [3.14, 8.946, 10.165], [9.588, 9.929, 8.224], [7.391, 5.474, 12.232], [4.273, 1.203, 12.489], [9.963, 0.885, 12.873], [7.849, 1.303, 7.974], [10.303, 8.498, 8.274], [2.657, 5.803, 8.534], [1.445, 5.92, 9.615], [7.112, 9.356, 7.592], [8.732, 4.411, 6.387], [4.313, 8.902, 7.771], [8.168, 8.371, 5.359], [0.852, 1.623, 9.421], [1.329, 10.035, 11.844], [0.04, 8.146, 9.812], [4.19, 2.051, 7.91], [7.878, 3.098, 5.894], [4.246, 10.089, 17.354], [4.998, 7.5, 14.493], [0.558, 5.984, 19.045], [7.775, 9.992, 15.273], [0.752, 4.264, 22.64], [0.477, 0.684, 18.943], [4.253, 4.264, 22.64], [0.753, 9.513, 22.641], [9.505, 1.855, 20.631], [7.602, 8.404, 18.723], [3.435, 3.918, 15.376], [7.753, 9.512, 22.64], [9.586, 10.308, 14.499], [4.312, 4.607, 17.031], [5.862, 7.274, 18.459], [4.254, 9.513, 22.64], [2.411, 6.628, 18.474], [6.004, 9.83, 20.821], [6.002, 1.857, 20.631], [9.504, 9.83, 20.82], [4.146, 8.416, 18.459], [6.023, 0.694, 17.105], [3.141, 7.527, 14.93], [2.502, 8.362, 22.211], [4.25, 7.073, 22.578], [9.821, 5.894, 13.932], [9.504, 3.113, 22.213], [7.578, 7.539, 14.434], [4.254, 5.698, 21.11], [7.756, 4.264, 22.641], [7.756, 7.071, 22.581], [4.255, 1.823, 22.588], [9.582, 7.396, 18.5], [2.503, 4.582, 20.822], [6.002, 8.704, 16.735], [2.673, 9.225, 16.105], [9.504, 4.577, 20.818], [6.004, 3.113, 22.214], [9.504, 8.362, 22.212], [8.058, 0.739, 18.893], [0.754, 7.071, 22.585], [4.255, 0.451, 21.115], [2.498, 7.108, 20.627], [4.35, 5.866, 19.0], [0.754, 1.822, 22.586], [4.513, 0.573, 19.069], [7.765, 4.704, 17.189], [1.016, 10.053, 17.244], [2.505, 1.86, 20.632], [2.392, 4.528, 17.908], [7.666, 9.89, 17.392], [2.504, 3.115, 22.215], [0.077, 0.669, 15.857], [9.554, 9.236, 17.351], [2.203, 2.593, 18.567], [6.005, 4.58, 20.822], [6.004, 7.106, 20.629], [6.009, 2.128, 18.479], [7.906, 5.879, 18.922], [6.065, 5.941, 16.972], [3.279, 6.522, 16.6], [7.755, 0.448, 21.113], [0.753, 5.7, 21.111], [0.233, 3.105, 18.303], [4.24, 3.076, 18.494], [7.754, 1.821, 22.583], [0.755, 0.45, 21.114], [9.08, 6.552, 16.656], [7.756, 5.697, 21.111], [9.507, 7.106, 20.629], [6.004, 8.363, 22.211], [2.505, 9.834, 20.823], [10.295, 8.47, 14.644], [8.884, 3.945, 15.684], [9.197, 7.124, 14.97], [3.352, 3.672, 12.776], [5.209, 10.099, 14.538], [9.47, 2.047, 18.833], [6.12, 3.499, 16.936], [1.109, 8.204, 18.153], [9.761, 4.155, 14.191], [2.584, 0.972, 17.393], [8.023, 3.12, 18.519], [6.286, 8.642, 14.94]]}, "structure_after_r2SCAN": {"cell_angstrom": [10.5, 10.5, 28.0], "elements": "Si O Si O O O O O O Si O O O O Si Si O Si O Si O O O O Si O Si Si O O Si O O Si Si Si O O O Si O Si O O O Si Si Si Si O O O O O O O O O O O Si Si O O Si O O Si O O O O Hf O O O O O O O O O O O Hf Hf Hf O Hf O O O O O Hf Hf O O Hf O Hf O O O Hf O O O O Hf Hf O O Hf O O O O Hf Hf O O Hf Hf O O Hf O O Hf O O O Hf Hf O O O Hf O Hf O Hf O O O Ge O O Ge O O Ge O O Ge", "tags": "111010101100101011100001100001100000100110101101111001101110001000011100111121222112111212221112212122221211222122212111211211122111122112212222111111111111", "positions_angstrom": [[4.767, 10.182, 13.007], [10.187, 0.749, 10.155], [2.403, 8.875, 11.585], [9.895, 1.526, 6.287], [6.12, 3.08, 12.46], [2.95, 8.216, 5.565], [3.525, 9.059, 12.787], [3.954, 6.67, 8.99], [8.857, 3.344, 12.781], [0.476, 0.865, 11.587], [7.539, 0.433, 5.519], [5.524, 9.154, 5.49], [1.595, 7.473, 11.737], [8.316, 4.594, 7.931], [6.772, 9.019, 10.914], [4.426, 3.384, 8.813], [2.558, 5.837, 13.87], [7.235, 4.567, 9.114], [1.479, 2.026, 10.916], [0.412, 2.685, 6.83], [1.203, 8.597, 7.476], [1.874, 0.763, 8.455], [1.94, 2.366, 6.414], [7.37, 6.069, 9.728], [8.122, 6.39, 11.136], [10.326, 4.081, 6.265], [7.068, 9.426, 5.96], [8.041, 10.284, 8.56], [0.317, 2.795, 8.459], [5.654, 8.337, 9.999], [2.643, 4.215, 13.971], [9.375, 7.399, 7.511], [2.1, 6.208, 7.059], [9.219, 7.242, 5.893], [4.06, 9.236, 6.22], [2.875, 1.327, 7.265], [1.102, 3.569, 13.976], [3.12, 4.274, 8.485], [8.546, 5.795, 5.568], [7.508, 3.794, 11.992], [6.09, 9.686, 12.206], [1.636, 7.568, 6.287], [7.858, 7.953, 11.444], [5.764, 4.244, 8.46], [7.612, 3.57, 10.357], [4.588, 2.705, 11.991], [8.265, 1.59, 6.396], [4.265, 8.233, 9.218], [0.584, 6.848, 10.609], [4.502, 2.9, 10.372], [7.549, 10.153, 10.074], [0.289, 7.352, 5.36], [3.415, 0.221, 6.221], [9.735, 6.107, 11.092], [3.136, 8.944, 10.15], [9.588, 9.929, 8.224], [7.42, 5.411, 12.213], [4.335, 1.134, 12.459], [10.001, 0.916, 12.839], [7.849, 1.303, 7.974], [10.303, 8.498, 8.274], [2.657, 5.803, 8.534], [1.453, 5.924, 9.615], [7.112, 9.356, 7.592], [8.732, 4.411, 6.387], [4.313, 8.902, 7.771], [8.168, 8.371, 5.359], [0.867, 1.631, 9.417], [1.386, 10.061, 11.87], [0.045, 8.149, 9.81], [4.19, 2.051, 7.91], [7.878, 3.098, 5.894], [4.41, 9.992, 17.144], [5.16, 7.425, 14.283], [0.727, 5.886, 18.859], [7.874, 9.875, 15.085], [0.925, 4.16, 22.452], [0.651, 0.571, 18.755], [4.426, 4.16, 22.452], [0.926, 9.409, 22.453], [9.678, 1.751, 20.443], [7.766, 8.299, 18.566], [3.578, 3.812, 15.239], [7.926, 9.408, 22.452], [9.698, 10.214, 14.376], [4.492, 4.514, 16.87], [6.027, 7.171, 18.278], [4.427, 9.409, 22.452], [2.579, 6.536, 18.282], [6.177, 9.726, 20.633], [6.175, 1.753, 20.443], [9.677, 9.726, 20.632], [4.306, 8.32, 18.258], [6.206, 0.585, 16.931], [3.3, 7.44, 14.757], [2.676, 8.258, 22.023], [4.423, 6.969, 22.39], [9.981, 5.786, 13.799], [9.677, 3.009, 22.025], [7.73, 7.404, 14.333], [4.427, 5.594, 20.922], [7.928, 4.16, 22.453], [7.929, 6.967, 22.393], [4.428, 1.719, 22.4], [9.754, 7.291, 18.325], [2.676, 4.478, 20.634], [6.176, 8.577, 16.584], [2.797, 9.104, 15.924], [9.677, 4.473, 20.63], [6.177, 3.009, 22.026], [9.677, 8.258, 22.024], [8.231, 0.63, 18.71], [0.926, 6.967, 22.397], [4.428, 0.347, 20.927], [2.671, 7.004, 20.439], [4.521, 5.767, 18.813], [0.927, 1.718, 22.398], [4.671, 0.47, 18.871], [7.928, 4.597, 17.026], [1.18, 9.943, 17.056], [2.678, 1.756, 20.445], [2.573, 4.433, 17.732], [7.833, 9.768, 17.239], [2.676, 3.011, 22.027], [0.173, 0.579, 15.734], [9.708, 9.102, 17.144], [2.399, 2.49, 18.381], [6.178, 4.476, 20.635], [6.177, 7.002, 20.441], [6.182, 2.014, 18.295], [8.074, 5.77, 18.747], [6.246, 5.839, 16.795], [3.482, 6.43, 16.417], [7.928, 0.344, 20.925], [0.926, 5.596, 20.923], [0.425, 3.011, 18.167], [4.417, 2.975, 18.321], [7.927, 1.717, 22.395], [0.928, 0.346, 20.926], [9.263, 6.423, 16.498], [7.929, 5.593, 20.923], [9.68, 7.002, 20.441], [6.176, 8.259, 22.023], [2.678, 9.73, 20.636], [10.443, 8.383, 14.48], [9.029, 3.797, 15.535], [9.363, 7.025, 14.825], [3.45, 3.616, 12.666], [5.236, 10.007, 14.55], [9.651, 1.944, 18.649], [6.29, 3.394, 16.776], [1.264, 8.107, 17.979], [9.899, 4.051, 14.056], [2.749, 0.862, 17.19], [8.205, 3.009, 18.346], [6.44, 8.54, 14.798]]}, "run_times": ["melt and quench of 2 cells with the learned potential PET-MAD, 64 runs (156 atoms): 2,518 to 5,607 s each on 4 vCPUs (AMD EPYC, Intel Xeon).", "r²SCAN relaxation, 128 runs (156 atoms): 89 to 1,239 s each on 16 vCPUs (AMD EPYC, Intel Xeon).", "HSE06 single point, 3 runs (156 atoms): 444 to 1,556 s each on 16 vCPUs (AMD EPYC, Intel Xeon)."]}